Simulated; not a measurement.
{"formula": "Ag3TcBr2F6", "space_group": "C2/m", "property": "orbital make-up of the electronic states", "method": {"name": "r²SCAN, with Löwdin's projections of the states", "program": "our DFT code", "known_error": "In our tests on 61 crystals, our DFT code and VASP agreed within 0.05 eV on a centre and 1 point on a share nine times in ten, but another choice of orbitals often changes a share by 10 to 60% of itself, and typically moves a centre by 0.1 eV, or by 0.3 for an early metal's d and 0.7 for a metal's p."}, "notes": ["Our DFT code projects the states on free atoms' orbitals, made orthogonal by Löwdin's method, and our own script averages over energy, so counts and shares are approximate.", "A shell's centre is the mean energy of the middle 80% of its filled states, over all its element's atoms, and its marks are the means around their 10% and 90% points. Its count includes its share of the bonds, so a formally empty shell has one too.", "What a shell has below the lowest energy that is counted, as in the 2s bands of N, O and F, is left out, so its count can be short.", "Energies are from the Fermi level, and states are counted down to −12 eV. A shell may have gaps between its marks, so its centre is a mean and needn't be a level. Weight in a distant band can pull a mark far out, and the centre too.", "Densities of states are of both spins, and are converged to about 5%, except beside narrow peaks and in dips. Those at the Fermi level are averaged over about 0.1 eV, so beside a steep edge they take in its tail.", "The rest of the states lies in shells that aren't named, such as most elements' outer s, or in no orbital, as between the atoms. Most metals' empty p shells aren't projected on, so their neighbours' counts and shares take in part of that weight.", "These states are calculated without spin–orbit coupling, which would split Br 4p.", "The remaining notes are on the crystal's structure and ground state.", "Without a U, r²SCAN can turn an insulating oxide or halide with moments into a metal.", "r²SCAN can give a metal moments that are too large, or that the real one lacks, and can choose the wrong order."], "values": {"filled_shells": {"Ag 4d": {"electrons_per_atom": 9.8, "centre_eV": -2.18, "lower_mark_eV": -3.9, "upper_mark_eV": -1.0}, "Tc 4d": {"electrons_per_atom": 4.4, "centre_eV": -4.04, "lower_mark_eV": -6.8, "upper_mark_eV": -0.2}, "Br 4p": {"electrons_per_atom": 5.4, "centre_eV": -2.54, "lower_mark_eV": -4.6, "upper_mark_eV": -0.5}, "F 2p": {"electrons_per_atom": 5.6, "centre_eV": -4.5, "lower_mark_eV": -6.3, "upper_mark_eV": -2.8}}, "states_at_the_fermi_level_per_eV_per_atom": 0.48, "mean_states_per_eV_per_atom_in_ranges_from_the_fermi_level": {"−1.5 to 0 eV": 0.69, "−0.3 to 0 eV": 0.6, "0 to 0.3 eV": 0.25, "0 to 1.5 eV": 0.055}, "shares_at_the_fermi_level_percent": {"Tc 4d": 30, "Ag 4d": 24, "F 2p": 23, "Br 4p": 19, "the rest": 3}, "states_at_the_fermi_level_per_eV_per_atom_of_its_element": {"Ag 4d": 0.46, "Tc 4d": 1.71, "Br 4p": 0.55, "F 2p": 0.22}}, "structure": {"cell": {"a": 13.344, "b": 6.706, "c": 4.805, "beta": 88.8}, "sites": [["Ag", "2a", 0, 0, 0], ["Ag", "4f", 0.25, 0.25, 0.5], ["Tc", "2d", 0, 0.5, 0.5], ["Br", "4i", 0.1887, 0, 0.1382], ["F", "4i", 0.3811, 0, 0.7245], ["F", "8j", 0.0626, 0.2946, 0.7141]], "relaxed_in": "r²SCAN", "starting_structure": "a calculated one from the Alexandria database"}, "ground_state": {"method": "r²SCAN", "program": "our DFT code", "energy_above_hull_meV_per_atom": 0, "magnetic_order": "ferromagnetic"}, "notes_on_the_results": {"notes": ["Within 1.5 eV of the Fermi level the density of states, per eV and atom and averaged over about 0.1 eV, is highest (1.34) at −1.35 eV. It stays above half of that from −2.48 to −1.23 eV, which reaches beyond those 1.5 eV. Within 1.5 eV of the Fermi level it is lowest (0.000) at +1.25 eV.", "The remaining notes are on the crystal's structure and ground state.", "The ground state's Fermi level lies about 0.5 eV below a gap of about 1.5 eV, with 1 hole between them for every 12 atoms."]}, "run_times": {"this_property": ["Our DFT code, r²SCAN single point with density of states (12 atoms, 288 k-points, 1,694-point k-mesh for the density of states, spin-polarised): 2.0 min on 16 vCPUs (Intel Xeon)."]}}